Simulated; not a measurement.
{"material": "amorphous Ge₁₉Sn₁₅Te₆₆", "family": "selector and phase-change alloys", "design": {"base": "Te", "second": "Sn", "second_percent": 15, "third": "Ge", "third_percent": 19, "fourth": null, "fourth_percent": 0}, "nominal_atomic_percent": {"Ge": 19.0, "Sn": 15.0, "Te": 66.0}, "method": "One cell of this glass, which learned potentials quenched from the melt and DFT then relaxed. One cell's values scatter about the glass's. The melts were cooled under a load, which was chosen to bring six trial glasses near their measured densities. So fast a quench leaves more disorder than a real glass has, and the composition may really crystallise or unmix. VASP then calculated the cells in r²SCAN+rVV10 at one k-point, without spin. A cell counts as relaxed if no force is over 0.15 eV/Å. A learned potential proposes how the ions follow a strain or a field, and directions in which it slides are pinned. That can leave one cell's modulus a fifth too high. The moduli are Voigt's averages, an upper bound. Neighbours are counted within 0.4 Å of the sum of their covalent radii but not across four-membered rings, and their means are over the atoms. The mean bond length averages each kind of bond's median. The formation energy is from the elements' crystals and molecules, whose runs had their own cutoff and k-meshes, with no correction. The electrons' responses are plain r²SCAN's. The spectrum is of independent electrons on a finer mesh, with the empty bands raised by HSE06's shift. Tauc's line is fitted where α is 100,000 to 400,000 per cm. The index is at 1550 nm, from that spectrum alone. The index leaves out the defects' absorption, below the Tauc gap or under 0.25 eV in r²SCAN. A nearly gapless cell's index can be a fifth from the others'.", "check_against_measurements": {"summary": "Against measurements on chalcogenide films and glasses, this method's mean error, and its root-mean-square error in a change, were: density 3% low and 4% (32 cases, and 1 with no value); Young's modulus 14% low and 20% (32 cases); index 7% high and 11% (18 cases); dielectric constant κ 4% high and 24% (8 cases, and 2 with no value); Tauc gap 22% low and 29% (27 cases). Over amorphous materials of all sorts, they were 1% high and 2% for 50 bond lengths, and 1% high and 13% for 53 coordination numbers. Between like materials the Tauc gap did no better than predicting no change. There were too few cases to judge dielectric constant κ. No formation energy or thermal conductivity was compared.", "properties": {"density": {"bar": "met", "least_change_taken_as_resolved": "10%"}, "Young's modulus": {"bar": "missed, with an error in a change of 20%, against a bar of 13% and 44% for predicting no change", "least_change_taken_as_resolved": "22%"}, "refractive index": {"bar": "missed, with an error in a change of 11%, against a bar of 3.5% and 22% for predicting no change", "least_change_taken_as_resolved": "13%"}, "mean bond length": {"bar": "missed, with an error in a change of 2.7% among films, against a bar of 2% and 22% for predicting no change", "least_change_taken_as_resolved": "4%"}, "mean coordination number": {"bar": "missed, with an error in a change of 13% (15% among films), against a bar of 10% and 69% for predicting no change", "least_change_taken_as_resolved": "17%"}}, "failed": {"Tauc gap, between like materials": "an error in a change of 29%, against a bar of 9% and 24% for predicting no change"}}, "atoms_in_the_cell": {"Ge": 19, "Sn": 15, "Te": 66}, "density_g_per_cm3": 5.707, "youngs_modulus_gpa": 25.337, "mean_coordination": 2.72, "mean_bond_length_angstrom": 2.805, "formation_energy_ev_per_atom": -0.023, "refractive_index": 4.734, "tauc_gap_ev": 0.353, "bulk_modulus_gpa": 19.234, "shear_modulus_gpa": 9.894, "hse06_gap_between_levels_at_gamma_ev": 0.349, "failures": ["It gave no response to a field. Its gap in r²SCAN is under 0.25 eV, which is too narrow for a finite field."], "structure_from_the_learned_potential": {"cubic_cell_side_angstrom": 14.923, "positions_angstrom": {"Ge": [[6.985, 3.664, 1.412], [1.14, 7.082, 1.957], [11.6, 9.524, 5.783], [11.272, 4.033, 6.128], [1.261, 14.085, 3.733], [9.074, 1.646, 4.09], [12.956, 13.622, 10.786], [14.13, 6.379, 5.329], [3.221, 7.932, 7.479], [12.498, 7.119, 13.007], [5.595, 10.022, 13.05], [2.446, 1.435, 11.093], [5.642, 14.227, 7.116], [5.82, 10.564, 7.969], [12.656, 1.011, 5.153], [6.346, 6.836, 7.884], [6.979, 5.522, 4.309], [12.939, 3.731, 14.281], [13.824, 11.226, 7.718]], "Sn": [[8.798, 8.215, 0.746], [4.689, 1.168, 14.015], [10.452, 0.776, 12.452], [5.273, 1.14, 3.747], [1.58, 14.877, 7.675], [9.283, 4.486, 12.93], [3.667, 11.134, 3.278], [0.825, 5.25, 12.793], [4.055, 3.712, 8.859], [9.854, 13.488, 7.625], [14.278, 8.114, 9.699], [6.158, 13.69, 11.065], [9.081, 4.338, 7.913], [14.616, 0.041, 14.199], [9.191, 12.299, 13.539]], "Te": [[10.62, 8.877, 12.498], [9.367, 10.468, 4.816], [9.18, 13.928, 4.56], [8.037, 11.185, 1.114], [7.467, 10.949, 11.489], [4.311, 12.591, 8.706], [3.166, 14.668, 2.07], [8.821, 7.178, 11.054], [10.729, 10.318, 2.253], [5.27, 11.597, 0.182], [4.983, 9.531, 5.799], [3.249, 5.722, 11.167], [6.809, 4.981, 9.723], [10.945, 6.339, 9.418], [11.509, 1.601, 7.41], [13.833, 10.751, 5.099], [4.814, 3.993, 2.761], [0.166, 5.094, 3.311], [1.38, 11.127, 1.112], [12.413, 11.494, 14.306], [11.589, 10.004, 8.376], [14.859, 8.199, 12.592], [8.928, 5.108, 2.34], [10.586, 2.554, 14.829], [1.155, 2.57, 9.158], [12.337, 4.932, 11.488], [13.351, 1.153, 11.63], [6.447, 3.967, 13.843], [0.665, 8.273, 6.339], [1.811, 13.881, 10.947], [6.188, 13.196, 4.816], [7.445, 2.869, 5.672], [4.4, 5.691, 6.446], [1.9, 2.249, 13.474], [11.489, 2.804, 3.572], [0.947, 10.537, 9.173], [7.784, 1.159, 1.824], [14.396, 9.006, 1.383], [8.423, 10.805, 7.892], [5.047, 1.678, 11.029], [0.386, 1.322, 5.08], [8.539, 6.874, 6.431], [3.38, 10.022, 11.673], [14.03, 11.523, 11.94], [13.51, 13.767, 8.194], [2.019, 12.316, 5.459], [10.394, 13.21, 10.728], [2.489, 5.836, 0.144], [1.522, 6.302, 9.036], [3.725, 13.295, 13.007], [12.472, 6.186, 0.507], [4.842, 7.657, 1.292], [6.887, 8.336, 3.065], [14.304, 2.3, 1.122], [12.078, 13.599, 4.266], [5.135, 8.592, 9.656], [11.712, 7.163, 4.669], [4.074, 1.35, 6.61], [7.612, 0.182, 8.565], [11.607, 14.142, 14.869], [6.423, 7.608, 13.58], [13.73, 4.485, 7.052], [2.985, 8.075, 3.518], [7.704, 14.789, 13.393], [9.145, 2.629, 10.72], [14.402, 12.972, 2.118]]}}, "structure_relaxed_by_dft": {"cubic_cell_side_angstrom": 14.993, "positions_angstrom": {"Ge": [[6.975, 3.628, 1.41], [1.184, 7.124, 1.968], [11.668, 9.605, 5.803], [11.304, 3.875, 5.888], [1.435, 14.092, 3.8], [9.074, 2.118, 4.015], [12.968, 13.713, 10.894], [14.063, 6.471, 5.307], [3.142, 8.157, 7.511], [12.619, 7.113, 12.994], [5.695, 10.078, 13.009], [2.335, 1.462, 11.28], [5.616, 14.341, 7.22], [5.865, 10.669, 7.969], [12.93, 0.722, 5.208], [6.36, 6.9, 7.825], [6.861, 5.46, 4.395], [13.0, 3.506, 14.326], [13.89, 11.357, 7.87]], "Sn": [[8.988, 8.045, 0.657], [4.782, 1.273, 14.063], [10.41, 0.846, 12.499], [5.209, 1.208, 3.789], [1.646, 14.802, 7.935], [9.392, 4.539, 13.056], [3.741, 11.08, 3.315], [0.868, 5.23, 12.757], [4.036, 3.72, 8.822], [9.828, 13.72, 7.585], [14.353, 8.208, 9.774], [6.14, 13.8, 11.182], [9.158, 4.449, 7.674], [14.507, 14.878, 14.472], [9.18, 12.458, 13.617]], "Te": [[10.66, 8.832, 12.605], [9.511, 10.593, 4.734], [8.988, 14.379, 4.745], [8.127, 11.023, 1.054], [7.576, 11.079, 11.495], [4.32, 12.647, 8.818], [3.279, 14.674, 2.067], [8.813, 7.145, 11.136], [10.822, 10.129, 2.179], [5.426, 11.604, 0.129], [5.135, 9.655, 5.73], [3.273, 5.771, 11.126], [6.943, 4.95, 9.566], [10.938, 6.517, 9.362], [11.601, 1.612, 7.316], [13.942, 10.967, 5.187], [4.771, 4.05, 2.728], [0.245, 5.169, 3.414], [1.363, 11.127, 1.034], [12.405, 11.497, 14.39], [11.669, 10.064, 8.422], [14.988, 8.243, 12.646], [8.93, 4.937, 2.529], [10.59, 2.428, 14.958], [1.109, 2.504, 9.23], [12.457, 5.123, 11.253], [13.376, 1.139, 11.848], [6.554, 4.024, 13.903], [0.447, 8.451, 6.205], [1.764, 13.941, 11.217], [6.374, 13.333, 4.894], [7.256, 3.006, 5.838], [4.304, 5.841, 6.483], [1.9, 2.358, 13.688], [12.005, 2.159, 3.179], [0.966, 10.625, 9.245], [7.632, 1.107, 1.942], [14.498, 9.069, 1.479], [8.45, 11.019, 7.851], [4.948, 1.73, 11.116], [0.565, 1.168, 5.277], [8.571, 6.989, 6.356], [3.485, 10.131, 11.677], [13.982, 11.539, 11.982], [13.565, 13.911, 8.325], [2.177, 12.305, 5.531], [10.382, 13.373, 10.821], [2.433, 5.804, 0.13], [1.464, 6.337, 9.066], [3.728, 13.418, 13.243], [12.533, 6.014, 0.364], [5.016, 7.702, 1.229], [7.065, 8.313, 2.974], [14.345, 2.217, 1.362], [12.091, 13.303, 4.642], [5.179, 8.627, 9.597], [11.75, 7.325, 4.504], [3.94, 1.294, 6.674], [7.568, 0.287, 8.669], [11.557, 14.162, 0.02], [6.496, 7.653, 13.55], [13.578, 4.617, 7.065], [3.096, 8.112, 3.48], [7.681, 14.949, 13.514], [9.238, 2.741, 10.768], [14.56, 12.992, 2.217]]}}, "run_times": ["melt and quench on a learned NEP in LAMMPS, and an anneal on PET-MAD-S 1.6, 6 runs (100 atoms): 894 to 1,059 s each on 4 vCPUs (AMD EPYC).", "r²SCAN+rVV10 relaxation in VASP, 6 runs (100 atoms): 628 to 1,205 s each on 16 vCPUs (AMD EPYC, Intel Xeon).", "a step, with no result, 4 runs: 55 to 152 s each on 16 vCPUs (AMD EPYC, Intel Xeon).", "r²SCAN+rVV10 elastic constants in VASP, 6 runs (100 atoms): 1,011 to 2,055 s each on 16 vCPUs (AMD EPYC, Intel Xeon).", "HSE06 levels in VASP, 4 runs (100 atoms): 238 to 288 s each on 16 vCPUs (AMD EPYC).", "r²SCAN optical spectrum in VASP, 4 runs (100 atoms): 468 to 748 s each on 16 vCPUs (AMD EPYC, Intel Xeon)."]}